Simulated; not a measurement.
{"formula": "Hf6CuZn5", "space_group": "Immm", "property": "electric field gradients and quadrupole couplings", "method": {"name": "r²SCAN", "program": "dft", "known_error": "In our tests on 74 crystals, 83 quadrupole couplings of various elements lay typically 10% from the measured ones, and within 25% four times in five, though small ones can be far off."}, "notes": ["Spin–orbit coupling is left out, which can move the gradients at and beside Hf. In our tests it moved some heavy elements' by next to nothing, and Bi's in Bi₂Se₃ by over half."], "caution": "Some of these results are doubtful; see the notes after them.", "structure": {"cell": {"a": 4.622, "b": 6.553, "c": 13.865}, "sites": [["Hf", "4g", 0, 0.2464, 0], ["Hf", "8l", 0, 0.2519, 0.3347], ["Cu", "2b", 0, 0.5, 0.5], ["Zn", "2c", 0.5, 0.5, 0], ["Zn", "4i", 0, 0, 0.1674], ["Zn", "4j", 0.5, 0, 0.3333]], "relaxed_in": "r²SCAN", "starting_structure": "a calculated one from the Alexandria database"}, "values": {"sites": null}, "ground_state": {"method": "r²SCAN", "program": "dft", "energy_above_hull_meV_per_atom": 34, "magnetic_order": "none"}, "notes_on_the_results": {"notes": ["The gradients are for atoms at rest. Vzz is the tensor's principal value of largest size, in 10²¹ V/m², and η its asymmetry. C_Q is the size of eQVzz/h, for ⁶³Cu, which has spin 3/2 and Q = −220 mb (Stone, IAEA, INDC(NDS)-0833, 2021). A site's number counts its element's sites in the structure's order. None is given as a value, since a gradient at Cu didn't settle.", "The gradient at Cu didn't settle, since its Vzz of about +0.22 changes by 0.11 on a coarser mesh of k-points.", "Vzz at other sites: Hf1 −2.94, Hf2 −2.00, Zn1 −0.76, Zn2 +0.39, Zn3 +0.14 (with η = 0.88, so of unsure sign). Vzz at Zn3 is unsure, since it changes much with the k-points.", "At another element's site that isn't called unsure, a coarser mesh of k-points may change the gradient by up to a quarter, or by 0.04 × 10²¹ V/m² where it is small."]}, "run_times": {"this_property": ["r²SCAN single point with electric field gradients, 2 runs (12 atoms): 21 s (432 k-points) and 23 s (960 k-points) on 16 vCPUs."]}}